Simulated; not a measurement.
{"formula": "CaMg11Ag", "space_group": "C2/m", "property": "electric field gradients and quadrupole couplings", "method": {"name": "r²SCAN", "program": "dft", "known_error": "In our tests on 74 crystals, 83 quadrupole couplings of various elements lay typically 10% from the measured ones, and within 25% four times in five, though small ones can be far off."}, "notes": ["The gradients are for atoms at rest. Vzz is the tensor's principal value of largest size. A coupling is the size of eQVzz/h, for the isotope's tabulated quadrupole moment Q (Stone, IAEA, INDC(NDS)-0833, 2021). A site's number counts its element's sites in the structure's order."], "caution": "Some of these results are doubtful; see the notes after them.", "structure": {"cell": {"a": 5.768, "b": 14.526, "c": 7.745, "beta": 110.81}, "sites": [["Ca", "2a", 0, 0, 0], ["Mg", "2c", 0, 0, 0.5], ["Mg", "4e", 0.25, 0.25, 0], ["Mg", "8j", 0.1, 0.3948, 0.2191], ["Mg", "8j", 0.1807, 0.173, 0.3573], ["Ag", "2d", 0, 0.5, 0.5]], "relaxed_in": "r²SCAN", "starting_structure": "a calculated one from the Alexandria database"}, "values": {"sites": {"Ca": {"Vzz_1e21_V_per_m2": 0.34, "asymmetry": 0.77, "isotope": "43Ca", "quadrupole_coupling_size_MHz": 0.332, "highest_NQR_line_MHz": 0.067}, "Mg1": {"Vzz_1e21_V_per_m2": -0.75, "asymmetry": 0.16, "Vzz_axis": "at 16° to its shortest bond (to Ag)", "isotope": "25Mg", "quadrupole_coupling_size_MHz": 3.62, "highest_NQR_line_MHz": 1.08}, "Mg2": {"Vzz_1e21_V_per_m2": -0.53, "asymmetry": 0.74, "Vzz_axis": "at 34° to its shortest bond (to Mg)", "isotope": "25Mg", "quadrupole_coupling_size_MHz": 2.53, "highest_NQR_line_MHz": 0.699}, "Mg3": {"Vzz_1e21_V_per_m2": -0.79, "asymmetry": 0.73, "Vzz_axis": "at 24° to its shortest bond (to Ag)", "isotope": "25Mg", "quadrupole_coupling_size_MHz": 3.79, "highest_NQR_line_MHz": 1.05}, "Mg4": {"Vzz_1e21_V_per_m2": -0.29, "asymmetry": 0.68, "Vzz_axis": "at 84° to its shortest bond (to Mg)", "isotope": "25Mg", "quadrupole_coupling_size_MHz": 1.4, "highest_NQR_line_MHz": 0.39}, "Ag": {"Vzz_1e21_V_per_m2": -0.81, "asymmetry": 0.53}}}, "ground_state": {"method": "r²SCAN", "program": "dft", "energy_above_hull_meV_per_atom": 14, "magnetic_order": "none"}, "notes_on_the_results": {"notes": ["At Mg4, a coarser mesh of k-points changes the gradient by 8%.", "At Ca and Ag, a coarser mesh of k-points may change the gradient by up to a quarter, or by 0.04 × 10²¹ V/m² where it is small."]}, "run_times": {"this_property": ["r²SCAN single point with electric field gradients, 2 runs (13 atoms): 16 s (375 k-points) and 24 s (768 k-points) on 16 vCPUs (AMD EPYC)."]}}